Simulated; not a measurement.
{"formula": "CaCu2O2", "space_group": "I4_1/amd", "property": "band gap under pressure", "method": {"name": "r²SCAN, from cells of slightly less and more volume with the shape and atoms relaxed, at 0 K", "program": "dft", "known_error": "In our tests of r²SCAN on nine mostly stiff crystals without moments, the gap's dE/d ln V was on average 1.0 eV from the measured one and its dE/dP 7 meV per GPa, though a soft crystal's error per GPa can be many times that."}, "notes": ["The remaining notes are on the crystal's structure and ground state.", "r²SCAN binds monovalent Cu in oxides too weakly against divalent Cu and the metal, by about 0.1 eV for each Cu atom in our test against measurement. So it makes Cu₂O unstable against CuO and Cu, though the real one is stable.", "r²SCAN puts Cu's and Ag's filled d levels too high, so such a compound's gap is typically 0.8 to 1.5 eV too narrow, and can close."], "structure": {"origin_choice": 2, "cell": {"a": 5.247, "c": 9.484}, "sites": [["Ca", "4a", 0, 0.75, 0.125], ["Cu", "8d", 0, 0, 0.5], ["O", "8e", 0, 0.25, 0.1141]], "relaxed_in": "r²SCAN", "starting_structure": "a calculated one from the Materials Project"}, "values": {"gap_slope_with_pressure_meV_per_GPa": -48.6, "gap_slope_with_log_volume_eV": 3.79, "least_direct_gap_slope_with_log_volume_eV": 3.79, "hydrostatic_bulk_modulus_GPa": 77.9}, "ground_state": {"method": "r²SCAN", "program": "dft", "energy_above_hull_meV_per_atom": 71, "band_gap_eV": 1.7, "magnetic_order": "none"}, "notes_on_the_results": {"notes": ["With 2% less and more volume (steps of 0.02 in ln V), and the shape and atoms relaxed, the pressure changes by +1.63 and −1.48 GPa, which is a bulk modulus of 77.9 GPa. Each 1% of volume changes a by 0.54% and c by −0.08%.", "The r²SCAN gap changes by −74 meV when squeezed and by +77 meV when stretched, so dE/d ln V is 3.79 eV and dE/dP is −48.6 meV per GPa.", "The gap stays direct, so the least direct gap has nearly the same slope."]}, "run_times": {"this_property": ["r²SCAN relaxation in a fixed cell, 5 runs (10 atoms, 288 k-points): from 9 s (1 step) to 15 s (3 steps) on 4 vCPUs (AMD EPYC), summing to 60 s.", "r²SCAN single point with band energies, 3 runs (10 atoms, 75 k-points, bands at 21 k-points): 6 s each on 4 vCPUs (AMD EPYC), summing to 18 s.", "Together these used 5.2 vCPU-minutes."]}}